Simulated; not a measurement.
{"formula": "LiFeSe4O10", "space_group": "Pnc2", "property": "lattice thermal conductivity", "of": {"temperature_K": 300}, "method": {"name": "the phonons' Boltzmann equation with three-phonon, four-phonon and isotope scattering but none by spins, and wave-like tunnelling between branches, on forces from r²SCAN+U", "program": "The DFT code, phono3py 4.13 and FourPhonon 1.3, with our own scripts for the force constants", "known_error": "In our test of r²SCAN near 300 K on 44 crystals that are bonded in three dimensions, it lay typically 13% above single crystals' measured values and 50% above polycrystals', and one in ten was off by a factor of 2. None of those was a metal or a magnet, or held hydrogen."}, "notes": ["The crystal is taken as perfectly ordered, and any mixing of its elements on one kind of site, as in a solid solution, would usually lower the conductivity, and greatly if their masses differ widely.", "The conductivity is a mean over directions, for the perfect lattice as it is at 0 K, whether or not that survives to this temperature.", "The force constants were fitted to the forces in 36 randomly displaced supercells, with Born charges found by perturbation theory with PBEsol+U, on the crystal as relaxed in that, with a U of 3.5 eV on Fe.", "The forces are those of the antiferromagnetic state that was calculated, at 0 K. Heat that the spins carry is left out, and so is their scattering of phonons. That scattering would lower the lattice's part, above all where the spins are disordered. In our test at 300 K, MnF₂, MnO and MnTe, and NiO and Fe₂O₃ with a U, came out at 0.7 to 1.4 times their measured conductivities, but Cr₂O₃ at 3.4 times.", "The strongest bonds set the cubic forces' share, which says little of a loosely held atom.", "The carriers' medians are weighted by the heat that each mode carries, and that of the free path needn't be the product of the other two. These medians follow whichever modes still carry the heat, so more scattering can raise them.", "Branches are counted from the lowest at each wavevector.", "The phonons' mesh has 147 wavevectors, and a listed mode's share of the heat is that of all its equivalent wavevectors together. The modes nearest Γ also stand for the longer waves that the mesh misses, so their shares, and those of the lowest frequencies, depend on the mesh.", "Tunnelling between branches is in the conductivity, and is left out of the shares of the heat and of the medians.", "An element's sites are numbered in the order in which the structure lists them.", "The heat capacity and the diffusivity too are the vibrations' alone.", "Wavevectors q are in the reciprocal axes of the conventional cell.", "The remaining notes are on the crystal's structure and ground state.", "In our tests on oxides, the gap in r²SCAN with a U missed measured ones by 0.5 eV on average, and was about as often too wide as too narrow.", "r²SCAN+U can choose the wrong magnetic order, or give one to a crystal that really has none."], "values": {"conductivity_W_per_m_K": 1.7, "conductivity_by_axis_W_per_m_K": {"a": 1.5, "b": 2.3, "c": 1.3}, "isotopically_pure_conductivity_W_per_m_K": 1.7, "conductivity_in_100_nm_grains_W_per_m_K": 1.4, "conductivity_by_axis_within_one_100_nm_grain_W_per_m_K": {"a": 1.3, "b": 1.9, "c": 1.2}, "frequency_below_which_heat_is_carried_in_100_nm_grains_cm-1": {"50%": 51, "90%": 147}, "percent_of_heat_by_the_lowest_three_branches_in_100_nm_grains": 64, "lattice_thermal_diffusivity_mm2_per_s": 0.71, "isochoric_heat_capacity_MJ_per_m3_K": 2.42, "heat_carriers": {"median_free_path_nm": 17, "median_speed_km_per_s": 2.3, "median_lifetime_ps": 7.1, "percent_of_heat_capacity_that_carries_half_the_heat": 0.64}, "frequency_below_which_heat_is_carried_cm-1": {"50%": 47, "90%": 123}, "percent_of_heat_by_frequency_cm-1": {"0 to 25": 13, "25 to 50": 43, "50 to 75": 25, "75 to 100": 6, "100 to 125": 4, "125 to 150": 2, "150 to 175": 1, "175 to 200": 1, "200 to 225": 1, "over 225": 5}, "percent_of_heat_by_branch": {"1": 26, "2": 24, "3": 20, "4": 4, "5": 8, "6": 2, "7 to 96": 17}, "modes_that_carry_the_most_heat": [{"branch": 3, "at": "q = (0, 1/7, 0)", "equivalent_wavevectors": 2, "frequency_cm-1": 36, "speed_km_per_s": 4.8, "lifetime_ps": 25, "percent_of_heat": 8.0}, {"branch": 3, "at": "q = (1/7, 0, 0)", "equivalent_wavevectors": 2, "frequency_cm-1": 31, "speed_km_per_s": 3.6, "lifetime_ps": 19, "percent_of_heat": 4.4}, {"branch": 1, "at": "q = (1/7, 1/7, 0)", "equivalent_wavevectors": 4, "frequency_cm-1": 25, "speed_km_per_s": 2.3, "lifetime_ps": 30, "percent_of_heat": 4.3}, {"branch": 5, "at": "q = (0, 0, 1/3)", "equivalent_wavevectors": 2, "frequency_cm-1": 56, "speed_km_per_s": 4.7, "lifetime_ps": 7.8, "percent_of_heat": 4.3}, {"branch": 2, "at": "q = (0, 1/7, 1/3)", "equivalent_wavevectors": 4, "frequency_cm-1": 38, "speed_km_per_s": 2.6, "lifetime_ps": 12, "percent_of_heat": 3.0}, {"branch": 3, "at": "q = (1/7, 1/7, 0)", "equivalent_wavevectors": 4, "frequency_cm-1": 48, "speed_km_per_s": 3.5, "lifetime_ps": 7.8, "percent_of_heat": 2.8}, {"branch": 2, "at": "q = (1/7, 1/7, 1/3)", "equivalent_wavevectors": 8, "frequency_cm-1": 44, "speed_km_per_s": 2.1, "lifetime_ps": 9.3, "percent_of_heat": 2.7}, {"branch": 2, "at": "q = (0, 1/7, 0)", "equivalent_wavevectors": 2, "frequency_cm-1": 23, "speed_km_per_s": 3.1, "lifetime_ps": 20, "percent_of_heat": 2.6}], "heat_capacity_weighted_anharmonic_linewidth_percent_of_frequency": 3.4, "cubic_forces_at_classical_thermal_displacements_percent_of_harmonic": 16, "four_phonon_percent_of_heat_carrying_phonons_scattering": 11, "tunnelling_percent_of_conductivity": 24}, "structure": {"cell": {"a": 5.992, "b": 6.807, "c": 10.336}, "sites": [["Li", "2a", 0, 0, 0], ["Fe", "2b", 0.5, 0, 0.1233], ["Se", "4c", 0.2213, 0.1305, 0.7233], ["Se", "4c", 0.2767, 0.6354, 0.913], ["O", "2a", 0, 0, 0.633], ["O", "2b", 0.5, 0, 0.4944], ["O", "4c", 0.0875, 0.2017, 0.8546], ["O", "4c", 0.2213, 0.1638, 0.1287], ["O", "4c", 0.3134, 0.6506, 0.4923], ["O", "4c", 0.398, 0.6844, 0.7691]], "relaxed_in": "r²SCAN+U (U = 2.5 eV on Fe)", "starting_structure": "a calculated one from the Materials Project"}, "ground_state": {"method": "r²SCAN+U", "program": "dft", "energy_above_hull_meV_per_atom": 3, "magnetic_order": "antiferromagnetic"}, "notes_on_the_results": {"notes": ["The conductivity would be 10% higher without four-phonon scattering, and unchanged in the relaxation-time approximation.", "Our own correction for the longest sound waves, which phono3py's mesh samples poorly, gives 14% of the conductivity.", "The grains' walls are taken to scatter every phonon. The conductivity in grains includes 0.41 W/(m K) of tunnelling, which was calculated again with the walls' scattering added to the modes' widths. The values by axis within one grain include tunnelling.", "Tunnelling isn't calculated again for the mean values without four-phonon scattering and with one isotope of each element, but is held at 0.41 W/(m K).", "By the fitted force constants, the lowest optical mode at Γ is 57 cm⁻¹, moving the atoms mostly along a, with 65% of its kinetic energy on Se (35% on Se2 and 31% on Se1) and 31% on O; and the lowest mode of the waves that double the cell, at q = (0, 0, 1/2), is 38 cm⁻¹, with 64% of its kinetic energy on Se (33% on Se2 and 31% on Se1) and 29% on O. Under 40 cm⁻¹ the fit can be off by tens of cm⁻¹, and can hide a weak instability. A mode can be low because its atoms are heavy, so these shares needn't show which atom is held most loosely.", "A separate calculation of its harmonic spectrum, by frozen waves, found no imaginary mode at its own wavevectors."]}, "run_times": {"this_property": ["Drawing of randomly displaced supercells: 5 s on 4 vCPUs (AMD EPYC).", "r²SCAN+U single point, 40 runs (spin-polarised): from 39 s (192 atoms, 1 k-point) to 5.4 min (320 atoms, 2 k-points) on 16 vCPUs (Intel Xeon), summing to 95 min.", "PBEsol+U single point, 2 runs (64 atoms, spin-polarised): 12 s (12 k-points) and 29 s (54 k-points) on 16 vCPUs (AMD EPYC).", "PBEsol+U relaxation (64 atoms, 12 k-points, spin-polarised, 8 steps): 33 s on 16 vCPUs (AMD EPYC).", "PBEsol+U single point with band energies, 2 runs (64 atoms, 54 k-points, spin-polarised): 56 s (bands at 11 k-points) and 3.6 min (bands at 47 k-points) on 16 vCPUs.", "PBEsol+U DFPT permittivity and Born charges with their ground state (64 atoms, 24 k-points, further k-points of its own for the field's response, spin-polarised): 5.7 min on 16 vCPUs (Intel Xeon).", "phono3py and FourPhonon, phonon Boltzmann transport with three-phonon scattering and randomly sampled four-phonon processes, after a fit of force constants to given forces (32 atoms, 147 three-phonon q-points): 11 min on 16 vCPUs (AMD EPYC).", "Together these used 32 vCPU-hours."]}}